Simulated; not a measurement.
{"material": "amorphous Ni₅₆Si₂₂W₂₂", "family": "amorphous metals", "design": {"base": "Ni", "second": "Si", "second_percent": 22, "third": "W", "third_percent": 22, "fourth": null, "fourth_percent": 0}, "nominal_atomic_percent": {"Ni": 56.0, "Si": 22.0, "W": 22.0}, "method": "One cell of this glass, which learned potentials quenched from the melt and DFT then relaxed. One cell's values scatter about the glass's. So fast a quench leaves more disorder than a real glass has, and the composition may really crystallise or unmix. VASP then calculated the cells in r²SCAN at one k-point, without spin. A cell counts as relaxed if no force is over 0.15 eV/Å. For the moduli, our DFT code relaxed the atoms of this cell further, to a tolerance of 0.01 eV/Å, in r²SCAN at one k-point, at VASP's volume and with spin treated as in VASP. No atom moved by more than 0.05 Å. Our DFT code then relaxed the atoms again under each of six strains, at ±1%. A cell gives no moduli if an atom then moves by over 0.15 Å. One k-point is coarse for a metal, so a finer mesh could move the moduli either way. The moduli are Voigt's averages, an upper bound. Neighbours are counted within the mean of their solid-angle shells, and their means are over the atoms. The mean bond length averages each kind of bond's median. The formation energy is from the elements' crystals and molecules, whose runs had their own cutoff and k-meshes, with no correction.", "check_against_measurements": {"summary": "Against measurements on amorphous metals, this method's mean error, and its root-mean-square error in a change, were: density 3% high and 9% (31 cases); Young's modulus 9% low and 17% (58 cases, and 2 with no value). Over amorphous materials of all sorts, they were 1% high and 2% for 50 bond lengths, and 1% high and 13% for 53 coordination numbers. No formation energy or thermal conductivity was compared. Magnetisations were compared almost only for alloys rich in Fe, Co and Ni. The spins start parallel, so a dilute alloy can keep a moment here and really be no ferromagnet, as Co₄₅Y₅₅ did, with 0.12 T. Moduli for which DFT relaxed the atoms under strain, as here, weren't compared with measurements. In those that were, a learned potential proposed how the atoms shift, which relaxes them less fully, and so gives stiffer values. So this record's method is probably further below measured moduli, on average, than that comparison shows.", "properties": {"density": {"bar": "missed, with an error in a change of 9%, against a bar of 5.5% and 80% for predicting no change", "least_change_taken_as_resolved": "10%"}, "Young's modulus": {"bar": "unchecked", "least_change_taken_as_resolved": "22%"}}}, "atoms_in_the_cell": {"Ni": 56, "Si": 22, "W": 22}, "density_g_per_cm3": 11.05, "youngs_modulus_gpa": 163.964, "mean_coordination": 12.26, "mean_bond_length_angstrom": 2.564, "formation_energy_ev_per_atom": -0.176, "bulk_modulus_gpa": 236.962, "shear_modulus_gpa": 59.207, "failures": [], "structure_from_the_learned_potential": {"cubic_cell_side_angstrom": 10.605, "positions_angstrom": {"Ni": [[4.068, 8.989, 2.229], [6.403, 7.991, 1.776], [5.863, 4.203, 7.594], [4.34, 7.458, 0.099], [5.623, 3.086, 10.141], [1.392, 3.67, 1.112], [0.911, 8.113, 5.902], [4.942, 7.135, 8.367], [5.709, 5.119, 3.143], [4.832, 2.321, 6.024], [9.977, 3.858, 8.025], [9.229, 6.43, 8.603], [4.744, 0.702, 9.684], [7.309, 6.028, 5.254], [10.01, 2.067, 6.175], [2.784, 2.078, 2.521], [0.944, 5.683, 7.361], [9.792, 8.136, 10.269], [0.085, 10.487, 6.893], [8.419, 10.074, 10.339], [0.66, 3.913, 3.563], [2.455, 9.848, 6.801], [2.49, 1.004, 8.888], [4.739, 8.894, 6.44], [9.439, 6.85, 6.194], [6.112, 0.248, 5.888], [9.477, 4.172, 1.904], [9.484, 6.859, 1.596], [4.293, 4.914, 9.474], [7.827, 4.229, 3.846], [5.912, 5.569, 0.722], [6.812, 10.462, 1.731], [4.292, 3.872, 1.39], [7.157, 6.996, 7.564], [0.128, 10.077, 1.167], [3.735, 5.913, 4.539], [2.94, 3.484, 4.791], [0.731, 1.676, 10.536], [8.378, 5.291, 0.02], [7.786, 3.408, 9.09], [6.303, 1.67, 8.031], [5.564, 4.322, 5.25], [7.829, 10.153, 3.914], [4.91, 1.357, 1.536], [1.173, 1.715, 4.467], [2.401, 1.862, 6.6], [2.961, 7.18, 6.791], [9.503, 9.108, 5.231], [4.074, 2.715, 8.317], [10.106, 0.012, 3.399], [8.173, 7.703, 3.578], [9.651, 4.384, 5.517], [2.486, 7.006, 2.727], [5.504, 7.57, 4.116], [1.955, 10.21, 2.817], [2.751, 5.633, 0.687]], "Si": [[9.504, 5.9, 3.888], [5.571, 9.783, 3.81], [9.83, 3.39, 10.279], [7.602, 5.824, 2.151], [0.744, 5.735, 2.084], [1.078, 3.671, 6.187], [4.3, 0.501, 7.37], [2.778, 4.614, 2.857], [5.36, 9.496, 0.219], [0.638, 1.65, 2.219], [6.867, 1.213, 10.307], [1.123, 10.152, 4.938], [0.61, 1.853, 8.107], [8.734, 9.159, 1.863], [3.289, 2.398, 0.026], [2.73, 6.439, 9.106], [5.258, 6.504, 6.176], [8.157, 4.999, 7.186], [4.525, 6.627, 2.154], [8.389, 0.329, 6.112], [4.694, 2.991, 3.43], [6.566, 5.457, 9.251]], "W": [[3.431, 4.676, 6.942], [3.359, 9.071, 8.961], [0.3, 8.168, 3.268], [0.862, 7.943, 8.306], [9.208, 2.302, 3.802], [8.866, 1.18, 8.513], [8.906, 1.487, 1.264], [3.64, 0.627, 4.565], [1.641, 8.016, 0.557], [2.741, 10.439, 0.529], [0.471, 10.126, 9.404], [7.544, 2.771, 6.193], [6.925, 3.177, 1.663], [1.29, 6.001, 4.834], [3.081, 8.541, 4.583], [6.5, 9.689, 8.395], [7.191, 8.551, 5.763], [1.866, 3.856, 9.048], [6.676, 1.698, 3.845], [8.938, 8.954, 7.929], [7.278, 7.762, 10.067], [0.328, 5.752, 10.158]]}}, "structure_relaxed_by_dft": {"cubic_cell_side_angstrom": 10.61, "positions_angstrom": {"Ni": [[4.012, 8.917, 2.135], [6.462, 8.113, 1.822], [5.857, 4.312, 7.56], [4.462, 7.389, 0.059], [5.679, 3.118, 10.152], [1.352, 3.679, 1.082], [0.916, 8.165, 5.873], [4.854, 7.015, 8.322], [5.715, 5.132, 3.161], [4.847, 2.287, 6.066], [10.014, 3.801, 7.996], [9.219, 6.455, 8.615], [4.795, 0.738, 9.799], [7.3, 5.983, 5.304], [9.972, 2.065, 6.111], [2.776, 2.187, 2.488], [0.906, 5.646, 7.345], [9.864, 8.135, 10.273], [0.053, 10.471, 6.863], [8.482, 10.06, 10.351], [0.623, 3.924, 3.542], [2.457, 9.866, 6.833], [2.55, 1.053, 8.882], [4.753, 8.833, 6.56], [9.423, 6.884, 6.179], [6.052, 0.17, 5.924], [9.411, 4.193, 1.891], [9.435, 6.897, 1.598], [4.263, 4.907, 9.53], [7.813, 4.221, 3.858], [5.929, 5.501, 0.756], [6.879, 0.025, 1.651], [4.312, 3.884, 1.393], [7.112, 7.013, 7.596], [0.132, 10.033, 1.137], [3.72, 5.95, 4.529], [2.972, 3.526, 4.787], [0.684, 1.71, 10.457], [8.382, 5.317, 10.609], [7.781, 3.492, 8.984], [6.324, 1.686, 8.032], [5.501, 4.271, 5.222], [7.798, 10.14, 3.909], [4.645, 0.767, 2.06], [1.192, 1.738, 4.444], [2.48, 1.91, 6.586], [2.901, 7.185, 6.799], [9.499, 9.132, 5.223], [4.136, 2.756, 8.342], [10.05, 0.017, 3.356], [8.191, 7.683, 3.619], [9.649, 4.414, 5.528], [2.472, 7.083, 2.718], [5.511, 7.591, 4.142], [1.972, 10.101, 2.82], [2.756, 5.647, 0.717]], "Si": [[9.5, 5.861, 3.852], [5.543, 9.82, 3.693], [9.791, 3.464, 10.255], [7.6, 5.784, 2.149], [0.729, 5.772, 2.05], [1.073, 3.656, 6.115], [4.316, 0.478, 7.447], [2.769, 4.646, 2.853], [5.382, 9.474, 0.246], [0.71, 1.553, 2.175], [6.961, 1.28, 10.251], [1.124, 10.203, 4.925], [0.661, 1.794, 7.985], [8.721, 9.169, 1.879], [3.325, 2.441, 0.025], [2.705, 6.447, 9.118], [5.241, 6.47, 6.16], [8.2, 5.025, 7.212], [4.544, 6.646, 2.163], [8.331, 0.315, 6.226], [4.712, 2.965, 3.399], [6.521, 5.489, 9.282]], "W": [[3.391, 4.687, 6.96], [3.35, 9.085, 9.062], [0.272, 8.135, 3.329], [0.786, 7.91, 8.248], [9.234, 2.309, 3.721], [8.946, 1.222, 8.592], [9.021, 1.526, 1.158], [3.648, 0.665, 4.556], [1.735, 8.069, 0.487], [2.671, 10.546, 0.537], [0.541, 10.141, 9.339], [7.552, 2.815, 6.21], [6.917, 3.048, 1.727], [1.276, 6.032, 4.808], [3.153, 8.604, 4.634], [6.556, 9.73, 8.433], [7.197, 8.545, 5.767], [1.853, 3.826, 9.018], [6.684, 1.709, 3.966], [8.914, 8.932, 7.948], [7.339, 7.738, 10.1], [0.368, 5.781, 10.139]]}}, "run_times": ["tight r²SCAN relaxation in our DFT code, 6 runs (100 atoms): 40 to 108 s each on 16 vCPUs (AMD EPYC, Intel Xeon).", "r²SCAN relaxations in our DFT code at a strain of each sign, 18 runs (100 atoms): 47 to 161 s each on 16 vCPUs (AMD EPYC, Intel Xeon)."]}